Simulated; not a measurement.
{"property": "binding of a point defect to a dislocation", "host": "AlN", "host_structure": "wurtzite", "dislocation": "threading screw (c-type) dislocation", "burgers_vector": "[0001], 4.98 Å long", "line": "[0001]", "form": "a bonding from a further search", "defect": "Ge in place of Al", "series": ["Substitutes for Al, and its vacancy, at the threading screw (c-type) dislocation in AlN, by defect", "Ge in place of Al at the dislocations of AlN, by dislocation"], "definition": "The defect's energy in the perfect crystal less that at its best place found at the core, each over the same cell without it, so that a positive value means attraction. The defect is defined by the atoms added and removed, and may take any shape. The main value has the Fermi level at the middle of each method's own gap, and on each side the charge that HSE06 makes stable there, among those found. The cores' own bands keep their filling.", "cell": "A periodic cell of 672 atoms, 10.0 Å long along the line, has two straight dislocations of opposite sign. Each lies 19 Å from the nearest other, and the cell was strained to cancel its mean stress, except along the line. One dislocation takes the defect.", "method": "Plane-wave PAW DFT in our DFT code, at 0 K, with no vibrations or spin–orbit coupling. Every run has a cutoff of 330 eV (the middle of its fade, and below the program's default for many elements) and Gaussian smearing of 0.01 eV. r²SCAN relaxed the structures, at its own lattice. The values in HSE06 and a dielectric-dependent r²SCAN hybrid (23.6% exact exchange, which is 1/ε∞ in r²SCAN) are single points on those. Each supercell's energy follows our DFT code's search for lower electronic states, magnetic ones included. The reference is a perfect supercell of 672 atoms with the same length along the line. Forces are under 0.02 eV/Å, at the k-point (¼, ¼, ¼). Charged cells have Kumagai and Oba's correction, with r²SCAN's static permittivity (a mean of 8.2), and the two cells are aligned by the potential at the atoms farthest from the cores. A charge counts only where our own test finds its carriers bound to the defect, and not spread through the cell or along a core. A carrier that only a hybrid's own relaxation would trap is missed.", "search": "At the core the learned potential PET-MAD made 62 relaxations, from unlike sites and from random leaps. At each charge of the main search another learned potential relaxed 42 starts. DFT relaxed 26 structures: the lowest of those and some sites picked for their strain or bonding, and at other charges its own lowest and some with a bond opened. The perfect crystal was searched likewise, with 12 in DFT.", "known_errors": "This kind of calculation missed its small check against measurements. In Si, r²SCAN binds neutral O 44% and neutral B 90% more strongly than measured, and neutral Au 53% more weakly, though measurements average over sites. A weaker check of sites, mostly against images of nitride alloys, passed with 9 of 10: in eight cases in GaN, AlN and diamond (four from one experiment) r²SCAN puts the solute on the observed side of the core, as its size alone would, and in GaN it picks the dislocation that gathers more Al, but not the one that gathers more Mg. Binding energies in other hosts, and the charge levels, are unchecked. In 15 repeats, a cell with 1.8 times the atoms changed r²SCAN's binding by 0.025 eV (3%) on average, and by up to 0.08 eV (20%) for a charged dopant in GaAs. In 5, a longer line changed it by 0.016 eV (1%) on average. In 29 random cases, two searches from different seeds, one twice as wide and neither with exchanges of atoms, gave main values within 0.05 eV in 25. For a vacancy and an interstitial in SiC they differed by 0.6 and 0.7 eV (19 and 66%). In 6 cases the energy at some charge differed by over 0.1 eV, so the other charges and the levels are less sure. On 67 bindings in 14 semiconductors, r²SCAN in VASP differed by 0.024 eV (2%) on average, and at most by 0.18 eV (43%), for Cu in InP. That leaves out five in which VASP ended in another spin state, and those in which it gave no value. In 58 tests of r²SCAN, PBEsol and RPBE on small cells, these settings gave forces within 0.5% of those at 600 eV with the default cores.", "charge": {"at_the_core": 1, "in_the_perfect_crystal": 1}, "binding_energy_eV": {"r²SCAN": 0.39, "HSE06": 0.38, "dielectric-dependent r²SCAN hybrid": 0.45}, "agreement": "All find attraction. They span 0.07 eV, or 17% of their mean size.", "by_charge": {"+1": {"r²SCAN at the core": "4 N at 1.79–1.99 Å, 0.0 μB", "r²SCAN in the perfect crystal": "4 N at 1.87–1.88 Å, 0.0 μB", "binding_eV": {"r²SCAN": 0.39, "HSE06": 0.38}}, "0": {"r²SCAN at the core": "3 N at 1.88–2.00 Å, 1.0 μB", "r²SCAN in the perfect crystal": "4 N at 1.98–2.01 Å, 1.0 μB", "binding_eV": {"r²SCAN": 2.63}}, "−1": {"r²SCAN at the core": "3 N at 1.93–1.99 Å, 0.0 μB", "r²SCAN in the perfect crystal": "3 N at 2.02 Å, 0.0 μB", "binding_eV": {"r²SCAN": 4.16, "HSE06": 4.14}}, "−2": {"r²SCAN at the core": "2 N at 1.92–1.97 Å, 1.0 μB", "r²SCAN in the perfect crystal": "3 N at 2.04–2.53 Å, 1.0 μB, and metastable, as freeing carriers to a band gains 0.45 eV"}, "−3": {"r²SCAN at the core": "2 N + 2 Al at 1.97–2.43 Å, 0.0 μB", "r²SCAN in the perfect crystal": "3 N at 2.11–2.54 Å, 0.0 μB, and metastable, as freeing carriers to a band gains 0.83 eV"}}, "charge_levels": {"about": "Transitions between the charges that count, in eV above the perfect crystal's valence edge, so with no shallow, hydrogen-like ones. HSE06 has only the charges that r²SCAN makes stable in or near its gap, at the core or in the crystal. The core's are given only within the window in which the clean core stays neutral, as judged by the clean array's bands and by opening or forming a bond to trap two carriers, with like trials of one. Here it's narrowed by a deeper trap, which separate runs found by relaxing a guest's charged form without the guest.", "r²SCAN": {"crystal's_gap": 4.91, "in_the_perfect_crystal": {"+1/−1": 4.15}, "window": [1.14, 3.24], "at_the_core": {"+1/−1": 2.27, "−1/−2": 2.69, "−2/−3": 3.11}, "binding_eV_with_the_Fermi_level_at_the_window's_ends": [0.39, 3.01]}, "HSE06": {"crystal's_gap": 5.59, "in_the_perfect_crystal": {"+1/−1": 4.76}, "window": [1.78, 3.77], "at_the_core": {"+1/−1": 2.88, "−1/−2": 3.35, "−2/−3": 3.58}, "binding_eV_with_the_Fermi_level_at_the_window's_ends": [0.38, 2.76]}}, "by_place": {"about": "r²SCAN's binding at each unlike place that it relaxed, with the charge +1 there and in the perfect crystal.", "columns": ["x from the core's middle (Å)", "y", "the clean site's volume (% over the crystal's)", "nearest atoms", "binding (eV)"], "rows": [[-1.7, -1.8, -2.9, "4 N at 1.79–1.99 Å", 0.39], [-1.6, -3.5, 1.4, "4 N at 1.86–1.92 Å", 0.26], [-3.1, -0.9, 4.7, "4 N at 1.80–2.07 Å", 0.18], [-1.8, 2.1, -10.1, "4 N at 1.81–1.85 Å", 0.07], [9.3, 9.9, 0.1, "4 N at 1.87–1.88 Å", 0.04, "between the dislocations"], [0.5, -0.8, 11.7, "3 N at 1.73–1.78 Å", -0.06], [-0.1, -1.4, 3.8, "4 N at 1.77–1.91 Å", -0.1], [-0.5, -0.8, 3.8, "2 N at 1.82–1.87 Å", -0.43], [1.3, -1.8, 18.8, "3 N at 1.88–1.93 Å", -0.51]]}, "structures_in_r²SCAN": {"about": "Of the main states. Atoms are given in Å from the guest, with z along the line, and at the core y normal to {1-100}. The crystal's nearest neighbours are 1.89 Å apart. A Löwdin charge depends on its basis, and suits only a comparison of the two places.", "clean_core": {"period_ang": 9.96, "in_9.96_ang_of_line": {"rings_of_3_4_5_or_7_atoms": {"4": 4}, "atoms_without_their_four_usual_neighbours": {"Al bonded to 3 N": 4, "N bonded to 3 Al": 4}}, "shortest_and_longest_bonds_ang": {"Al–N": [1.75, 2.12]}, "least_and_greatest_bond_angle_deg": [82, 162]}, "at_the_core": {"ang_from_the_core's_middle": 2.5, "clean_site's_Voronoi_volume_percent_over_the_crystal's": -2.9, "clean_site's_neighbours": {"N": 4}, "electron's_potential_energy_at_the_clean_site_over_the_far_atoms'_eV": 0.23, "nearest_atoms": "4 N at 1.79–1.99 Å", "ang_off_its_site": 0.07, "host_atoms_that_moved_over_0.3_bonds": 0, "Lowdin_charge_e": 1.26, "moment_added_to_the_cell_muB": 0.0, "charge_correction_eV": 0.05, "atoms": ["Ge 0.00 0.00 0.00", "N 1.42 0.85 -0.69", "N 0.16 -0.03 1.83", "N 0.09 -1.85 -0.30", "N -1.53 0.85 -0.93", "Al -1.39 0.92 2.14", "Al 1.59 0.30 -2.40", "N -0.14 -0.26 -2.90", "Al -0.02 -1.95 -2.18", "Al 1.31 2.61 -0.91", "Al -3.06 0.02 -0.28", "Al -1.50 -2.71 0.19", "Al 1.65 -2.68 0.69", "Al -1.54 2.71 -0.83", "N -1.53 2.67 1.02", "Al 0.11 -1.73 2.77", "Al -1.52 0.89 -2.83", "N -2.96 0.00 1.62"]}, "in_the_perfect_crystal": {"nearest_atoms": "4 N at 1.87–1.88 Å", "ang_off_its_site": 0.01, "host_atoms_that_moved_over_0.3_bonds": 0, "Lowdin_charge_e": 1.27, "moment_added_to_the_cell_muB": 0.0, "charge_correction_eV": 0.06, "atoms": ["Ge 0.00 0.00 0.00", "N 1.54 -0.89 -0.59", "N 0.00 1.77 -0.60", "N -1.54 -0.89 -0.60", "N 0.00 0.00 1.88", "N 0.00 0.00 -3.08", "Al 1.58 -0.91 2.50", "Al 0.00 1.82 2.50", "Al -1.58 -0.91 2.50", "Al 1.56 -0.90 -2.53", "Al 0.00 1.80 -2.53", "Al -1.56 -0.90 -2.53", "Al 3.13 0.01 0.00", "Al 1.58 2.71 0.00", "Al -1.58 2.71 0.00", "Al 1.55 -2.72 0.00", "Al -1.55 -2.72 0.00", "Al -3.13 0.01 0.00"]}}, "run_times": ["r²SCAN relaxation of the host alone in the dipole's cell, with a search for lower electronic states, in our DFT code (672 atoms): 553 s on 16 vCPUs (AMD EPYC).", "a search of a defect's sites and shapes, with the learned potential PET-MAD, 2 runs (672 atoms): 307 to 412 s each on 16 vCPUs (AMD EPYC).", "r²SCAN relaxation of the defect in the dipole's cell, with a search for lower electronic states, in our DFT code, 26 runs (672 atoms): 22 to 72 s each on one H100.", "relaxations with a learned potential, and not DFT, 10 runs (672 atoms): 6 to 35 s each on one shared H100.", "r²SCAN relaxation of the host after the guest has left, in the dipole's cell, with a search for lower electronic states, in our DFT code, 7 runs (672 atoms): 24 to 40 s each on one H100.", "HSE06 single point of the defect in the dipole's cell, with a search for lower electronic states, in our DFT code, 4 runs (672 atoms): 39 to 45 s each on one H100.", "HSE06 single point of the host alone in the dipole's cell, with a search for lower electronic states, in our DFT code (672 atoms): 37 s on one H200.", "r²SCAN relaxation of carriers that the clean core traps, in the dipole's cell, with a search for lower electronic states, in our DFT code, 11 runs (672 atoms): 645 to 8,561 s each on 16 vCPUs (AMD EPYC, Intel Xeon).", "r²SCAN relaxation of the host after the guest has left, in the dipole's cell, with a search for lower electronic states, in our DFT code, 3 runs (672 atoms): 529 to 1,340 s each on 16 vCPUs (AMD EPYC, Intel Xeon).", "HSE06 single point of carriers that the clean core traps, in the dipole's cell, with a search for lower electronic states, in our DFT code, 4 runs (672 atoms): 1,423 to 1,816 s each on 32 vCPUs (AMD EPYC 9755, Intel Xeon).", "dielectric-dependent r²SCAN hybrid single point of the defect in the dipole's cell, with a search for lower electronic states, in our DFT code (672 atoms): 53 s on one H100.", "dielectric-dependent r²SCAN hybrid single point of the host alone in the dipole's cell, with a search for lower electronic states, in our DFT code (672 atoms): 53 s on one H200.", "r²SCAN relaxation of the host alone in the perfect supercell, with a search for lower electronic states, in our DFT code (672 atoms): 371 s on 16 vCPUs (AMD EPYC).", "r²SCAN relaxation of the defect in the perfect supercell, with a search for lower electronic states, in our DFT code, 12 runs (672 atoms): 23 to 68 s each on one H100.", "HSE06 single point of the defect in the perfect supercell, with a search for lower electronic states, in our DFT code, 3 runs (672 atoms): 40 to 43 s each on one H100.", "HSE06 single point of the host alone in the perfect supercell, with a search for lower electronic states, in our DFT code (672 atoms): 45 s on one H200.", "dielectric-dependent r²SCAN hybrid single point of the defect in the perfect supercell, with a search for lower electronic states, in our DFT code (672 atoms): 53 s on one H100.", "dielectric-dependent r²SCAN hybrid single point of the host alone in the perfect supercell, with a search for lower electronic states, in our DFT code (672 atoms): 54 s on one H200."]}